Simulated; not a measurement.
{"formula": "MnCr2WO8", "space_group": "Cmmm", "property": "band gap and magnetic moments under pressure", "method": {"name": "r²SCAN+U (U = 1.7 eV on Mn, 1 eV on Cr and 3 eV on W), from cells of slightly less and more volume with the shape and atoms relaxed, at 0 K", "program": "dft", "known_error": "In our tests of r²SCAN on nine mostly stiff crystals without moments, the gap's dE/d ln V was on average 1.0 eV from the measured one and its dE/dP 7 meV per GPa, though a soft crystal's error per GPa can be many times that, and those tests say nothing of a magnet's slopes."}, "notes": ["The slopes leave out spin–orbit coupling, which can change them.", "The remaining notes are on the crystal's structure and ground state.", "In our tests on oxides, the gap in r²SCAN with a U missed measured ones by 0.5 eV on average, and was about as often too wide as too narrow.", "r²SCAN+U can choose the wrong magnetic order, or give one to a crystal that really has none."], "caution": "Some of these results are doubtful; see the notes after them.", "structure": {"cell": {"a": 6.347, "b": 6.492, "c": 5.895}, "sites": [["Mn", "2a", 0, 0, 0], ["Cr", "4l", 0, 0.5, 0.241], ["W", "2d", 0, 0, 0.5], ["O", "4g", 0.2954, 0, 0], ["O", "4h", 0.3004, 0, 0.5], ["O", "8n", 0, 0.192, 0.2526]], "relaxed_in": "r²SCAN+U (U = 1.7 eV on Mn, 1 eV on Cr and 3 eV on W)", "starting_structure": "a calculated one from the Alexandria database"}, "values": {"gap_slope_with_pressure_meV_per_GPa": -4.4, "gap_slope_with_log_volume_eV": 1.0, "least_direct_gap_slope_with_log_volume_eV": 1.1, "log_moment_slope_with_log_volume": 0.42, "hydrostatic_bulk_modulus_GPa": 227}, "ground_state": {"method": "r²SCAN+U", "program": "dft", "energy_above_hull_meV_per_atom": 41, "band_gap_eV": 0.77, "band_gap_with_spin_orbit_eV": 0.76, "magnetic_order": "antiferromagnetic"}, "notes_on_the_results": {"notes": ["With 2% less and more volume (steps of 0.02 in ln V), and the shape and atoms relaxed, in the same magnetic order, the pressure changes by +4.77 and −4.30 GPa, which is a bulk modulus of 227 GPa. Each 1% of volume changes a by 0.30%, b by 0.44% and c by 0.25%.", "The r²SCAN+U gap changes by −24 meV when squeezed and by +16 meV when stretched, so dE/d ln V is 1.00 eV and dE/dP is −4.4 meV per GPa.", "The least direct gap changes by −26 meV when squeezed and by +18 meV when stretched, so its dE/d ln V is 1.10 eV and its dE/dP is −4.8 meV per GPa.", "The integral of the spin density's size, which is 0.77 μB per atom, changes by −0.82% when squeezed and by +0.84% when stretched, so d ln m/d ln V is 0.42.", "A slope of under 1 eV in the volume is within the method's error, so even its sign is unsure."]}, "run_times": {"this_property": ["r²SCAN+U relaxation in a fixed cell, 9 runs (24 atoms, 160 k-points, spin-polarised): from 70 s (2 steps) to 3.4 min (5 steps) on 16 vCPUs (Intel Xeon), summing to 19 min.", "r²SCAN+U single point with band energies, 3 runs (24 atoms, 160 k-points, bands at 61 k-points, spin-polarised): 74 to 82 s each on 16 vCPUs (Intel Xeon), summing to 3.8 min.", "Together these used 6.1 vCPU-hours."]}}